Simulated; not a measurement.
{"formula": "Sc6Ge2BiTe3", "space_group": "C2/m", "property": "plasma frequency and Fermi velocity", "method": {"name": "r²SCAN", "program": "The DFT code and BoltzTraP2 26.3.1", "known_error": "In our tests on 28 metals, its plasma frequencies missed the measured ones by 13% in the median and were mostly too high, most of all in the magnets Fe and FeSn, at 1.7 and 2.6 times the measured."}, "notes": ["BoltzTraP2 interpolated the bands from 557 irreducible k-points. The sums over the Fermi surface are at 300 K, without spin–orbit coupling. The plasma frequency is Drude's, unscreened. All electrons are taken to have one mean free path λ, which isn't calculated. Correlations that make electrons heavier are left out."], "structure": {"cell": {"a": 17.926, "b": 4.076, "c": 8.254, "beta": 103.66}, "sites": [["Sc", "4i", 0.1702, 0, 0.1155], ["Sc", "4i", 0.1754, 0, 0.5668], ["Sc", "4i", 0.4862, 0, 0.7435], ["Ge", "4i", 0.3315, 0, 0.6627], ["Bi", "2a", 0, 0, 0], ["Te", "2c", 0, 0, 0.5], ["Te", "4i", 0.3372, 0, 0.1656]], "relaxed_in": "r²SCAN", "starting_structure": "a calculated one from the Alexandria database"}, "values": {"plasma_frequency_eV": 2.7, "rms_fermi_velocity_1e5_m_per_s": 5.23, "resistivity_times_mean_free_path_1e-16_ohm_m2": 36.1, "lowest_plasma_frequency_eV": 2.42, "highest_plasma_frequency_eV": 2.97, "resistivity_times_mean_free_path_along_best_axis_1e-16_ohm_m2": 30.7, "resistivity_times_mean_free_path_along_worst_axis_1e-16_ohm_m2": 44.8}, "ground_state": {"method": "r²SCAN", "program": "dft", "energy_above_hull_meV_per_atom": 15, "magnetic_order": "none"}, "notes_on_the_results": {"notes": ["The plasma frequency is 2.97 eV along b, 2.69 at 23° from the normal to the ab plane and 2.42 along [10−1], with a root mean square of 2.70. On their own k-mesh, these sums have 0.25 states per eV and atom at the Fermi level.", "The resistivity times λ is 30.7 × 10⁻¹⁶ Ω m² along b, 35.6 at 21° from the normal to the ab plane and 44.8 along [10−1], with a harmonic mean of 36.1."]}, "run_times": {"this_property": ["r²SCAN single point with band energies, 5 runs (12 atoms, 160 k-points): from 15 s (bands at 85 k-points) to 32 s (bands at 320 k-points) on 16 vCPUs (AMD EPYC), summing to 2.2 min.", "BoltzTraP2, band interpolation and Boltzmann transport, 3 runs (12 atoms, 5 bands): from 3 s (85 irreducible k-points) to 3 s (557 irreducible k-points) on 4 vCPUs (AMD EPYC), summing to 9 s.", "Together these used 36 vCPU-minutes."]}}